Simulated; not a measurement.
{"series": "Capture at the (-2/-3) level of B_Si in 4H-SiC, alone and with a neighbouring defect", "what_changes": "the neighbour", "about": "These values are gathered from the members' own records, and the series may have further members that aren't given here. A pair of members is compared in the methods that have both. The methods disagree on it if two put it in opposite orders, each by more than any stated margin, and it's otherwise too close to tell if one is within that margin. Signs are counted likewise. A percentage is null where the mean size is within the margin. Agreement between methods doesn't show that they're right.", "quantities": [{"quantity": "the level above the valence band, in eV", "methods_and_checks": ["DFT, in supercells of 120 to 224 sites, with the screened hybrid HSE06, r²SCAN with 1/ε∞ of exact exchange (DD-r²SCAN), the middle-range hybrid HISS and plain r²SCAN. Each has its own band edges and its own curves, along the line between the two charges' minima. A small v is a vacancy. HSE06's levels passed their lab check, missing 55 measured ones, mostly in Si, Ge and GaN, by 0.13 eV on average (10% of the gap), while HISS's and r²SCAN's failed it. HSE06's differences within a host missed by 0.14 eV, nearly their own mean size, its only three in oxides were about 0.4 eV too shallow, and no gate oxide or silicon nitride was checked."], "members": [{"member": "B_Si–v_Si", "note": "It lies on the hexagonal site of Si and the hexagonal site of Si. Its own record has further notes.", "HSE06": 2.72, "DD-r²SCAN": 2.88, "HISS": 3.07, "r²SCAN": 2.35}, {"member": "B_Si–Be_Si", "note": "It lies on the hexagonal site of Si and the hexagonal site of Si. Its own record has further notes.", "HSE06": 2.02, "DD-r²SCAN": 2.21, "HISS": 2.42, "r²SCAN": 1.67}, {"member": "B_Si–Mg_Si", "note": "It lies on the quasi-cubic site of Si and the quasi-cubic site of Si. Its own record has further notes.", "HSE06": 2.13, "DD-r²SCAN": 2.3, "HISS": 2.47, "r²SCAN": 1.79}], "agreement": {"margin": 0.03, "all methods": {"on_each_member's_sign": {"agree": 3, "disagree": 0}, "on_each_pair's_order": {"agree": 3, "disagree": 0}}, "DD-r²SCAN against HSE06": {"on_each_member's_sign": {"agree": 3, "disagree": 0}, "on_each_pair's_order": {"agree": 3, "disagree": 0}, "mean_difference": 0.173, "mean_absolute_difference_as_percent_of_the_mean_size": 7.6, "mean_absolute_difference_in_changes_between_members_as_percent_of_their_mean_size": 4.3}, "HISS against HSE06": {"on_each_member's_sign": {"agree": 3, "disagree": 0}, "on_each_pair's_order": {"agree": 3, "disagree": 0}, "mean_difference": 0.363, "mean_absolute_difference_as_percent_of_the_mean_size": 15.9, "mean_absolute_difference_in_changes_between_members_as_percent_of_their_mean_size": 8.6}, "r²SCAN against HSE06": {"on_each_member's_sign": {"agree": 3, "disagree": 0}, "on_each_pair's_order": {"agree": 3, "disagree": 0}, "mean_difference": -0.353, "mean_absolute_difference_as_percent_of_the_mean_size": 15.4, "mean_absolute_difference_in_changes_between_members_as_percent_of_their_mean_size": 4.3}}}, {"quantity": "the mean of the two charges' relaxation energies, in eV", "methods_and_checks": ["DFT, in supercells of 120 to 224 sites, with the screened hybrid HSE06, r²SCAN with 1/ε∞ of exact exchange (DD-r²SCAN), the middle-range hybrid HISS and plain r²SCAN. Each has its own band edges and its own curves, along the line between the two charges' minima. A small v is a vacancy. These missed their lab check: 20 in HSE06, mostly in GaN, were too large by 0.17 eV on average (53% of their mean), as an offset and not a factor, though changes within a host were good to 28%."], "members": [{"member": "B_Si–v_Si", "note": "It lies on the hexagonal site of Si and the hexagonal site of Si. Its own record has further notes.", "HSE06": 0.34, "DD-r²SCAN": 0.36, "HISS": 0.41, "r²SCAN": 0.31}, {"member": "B_Si–Be_Si", "note": "It lies on the hexagonal site of Si and the hexagonal site of Si. Its own record has further notes.", "HSE06": 0.74, "DD-r²SCAN": 0.78, "HISS": 0.89, "r²SCAN": 0.65}, {"member": "B_Si–Mg_Si", "note": "It lies on the quasi-cubic site of Si and the quasi-cubic site of Si. Its own record has further notes.", "HSE06": 0.42, "DD-r²SCAN": 0.44, "HISS": 0.49, "r²SCAN": 0.38}], "agreement": {"margin": 0.03, "all methods": {"on_each_member's_sign": {"agree": 3, "disagree": 0}, "on_each_pair's_order": {"agree": 3, "disagree": 0}}, "DD-r²SCAN against HSE06": {"on_each_member's_sign": {"agree": 3, "disagree": 0}, "on_each_pair's_order": {"agree": 3, "disagree": 0}, "mean_difference": 0.0267, "mean_absolute_difference_as_percent_of_the_mean_size": 5.3, "mean_absolute_difference_in_changes_between_members_as_percent_of_their_mean_size": 5.0}, "HISS against HSE06": {"on_each_member's_sign": {"agree": 3, "disagree": 0}, "on_each_pair's_order": {"agree": 3, "disagree": 0}, "mean_difference": 0.0967, "mean_absolute_difference_as_percent_of_the_mean_size": 19.3, "mean_absolute_difference_in_changes_between_members_as_percent_of_their_mean_size": 20.0}, "r²SCAN against HSE06": {"on_each_member's_sign": {"agree": 3, "disagree": 0}, "on_each_pair's_order": {"agree": 3, "disagree": 0}, "mean_difference": -0.0533, "mean_absolute_difference_as_percent_of_the_mean_size": 10.7, "mean_absolute_difference_in_changes_between_members_as_percent_of_their_mean_size": 15.0}}}, {"quantity": "the classical barrier to capturing an electron, in eV, where the level is in the gap and the curves give one under 2.5", "methods_and_checks": ["DFT, in supercells of 120 to 224 sites, with the screened hybrid HSE06, r²SCAN with 1/ε∞ of exact exchange (DD-r²SCAN), the middle-range hybrid HISS and plain r²SCAN. Each has its own band edges and its own curves, along the line between the two charges' minima. A small v is a vacancy. These missed their lab check: half of 16 in HSE06 were 0.12 to 2.3 eV where the measured activation energy is under 0.09, so a high one doesn't show that the real capture is slow."], "members": [{"member": "B_Si–v_Si", "note": "It lies on the hexagonal site of Si and the hexagonal site of Si. Its own record has further notes. HSE06's, DD-r²SCAN's and HISS's rest on an extended curve.", "HSE06": 0.0, "DD-r²SCAN": 0.04, "HISS": 0.02, "r²SCAN": 0.0}, {"member": "B_Si–Be_Si", "note": "It lies on the hexagonal site of Si and the hexagonal site of Si. Its own record has further notes.", "HSE06": 0.03, "DD-r²SCAN": 0.06, "HISS": 0.03, "r²SCAN": 0.01}, {"member": "B_Si–Mg_Si", "note": "It lies on the quasi-cubic site of Si and the quasi-cubic site of Si. Its own record has further notes."}]}]}